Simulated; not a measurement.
{"formula": "Ti2Nb5Ru", "space_group": "Pbam", "property": "electric field gradients and quadrupole couplings", "method": {"name": "r²SCAN", "program": "dft", "known_error": "In our tests on 74 crystals, 83 quadrupole couplings of various elements lay typically 10% from the measured ones, and within 25% four times in five, though small ones can be far off."}, "notes": ["The gradients are for atoms at rest. Vzz is the tensor's principal value of largest size. A coupling is the size of eQVzz/h, for the isotope's tabulated quadrupole moment Q (Stone, IAEA, INDC(NDS)-0833, 2021). A site's number counts its element's sites in the structure's order."], "caution": "Some of these results are doubtful; see the notes after them.", "values": {"sites": {"Ti": {"Vzz_1e21_V_per_m2": -0.43, "asymmetry": 0.94, "isotope": "49Ti", "quadrupole_coupling_size_MHz": 2.59, "highest_NQR_line_MHz": 0.502}, "Nb1": {"Vzz_1e21_V_per_m2": -2.93, "asymmetry": 0.91, "Vzz_axis": "along b", "isotope": "93Nb", "quadrupole_coupling_size_MHz": 22.7, "highest_NQR_line_MHz": 3.51}, "Nb2": {"Vzz_1e21_V_per_m2": 6.22, "asymmetry": 0.29, "Vzz_axis": "at 35° to its shortest bond (to Nb)", "isotope": "93Nb", "quadrupole_coupling_size_MHz": 48.1, "highest_NQR_line_MHz": 7.96}, "Nb3": {"Vzz_1e21_V_per_m2": -1.85, "asymmetry": 0.67, "Vzz_axis": "at 42° to its shortest bond (to Nb)", "isotope": "93Nb", "quadrupole_coupling_size_MHz": 14.3, "highest_NQR_line_MHz": 2.29}, "Ru": {"Vzz_1e21_V_per_m2": -7.23, "asymmetry": 0.56, "isotope": "101Ru", "quadrupole_coupling_size_MHz": 80.4, "highest_NQR_line_MHz": 22.9}}}, "structure": {"cell": {"a": 6.516, "b": 13.052, "c": 3.204}, "sites": [["Ti", "4g", 0.222, 0.3827, 0], ["Nb", "2b", 0, 0, 0.5], ["Nb", "4g", 0.2413, 0.1238, 0], ["Nb", "4h", 0.0232, 0.7512, 0.5], ["Ru", "2d", 0, 0.5, 0.5]], "relaxed_in": "r²SCAN", "starting_structure": "a calculated one from the Alexandria database"}, "ground_state": {"method": "r²SCAN", "program": "dft", "energy_above_hull_meV_per_atom": 73, "magnetic_order": "none"}, "notes_on_the_results": {"notes": ["By Löwdin's projections, Nb1's d orbitals hold 4.44 electrons, and dxy + dx²−y² − (dxz + dyz)/2 − dz² is +0.01, with z along the axis of Vzz; Nb2's d orbitals hold 4.38 electrons, and dxy + dx²−y² − (dxz + dyz)/2 − dz² is −0.16, with z along the axis of Vzz; Nb3's d orbitals hold 4.44 electrons, and dxy + dx²−y² − (dxz + dyz)/2 − dz² is −0.01, with z along the axis of Vzz. These counts move charge from anions to cations, so they compare only between sites with like neighbours, and to about 0.03 electron. A positive imbalance makes Vzz more positive, but uneven p orbitals, which aren't counted, often outweigh it.", "At Ti and Ru, a coarser mesh of k-points may change the gradient by up to a quarter, or by 0.04 × 10²¹ V/m² where it is small.", "Where the asymmetry is near 1, Vzz's sign and axis say little."]}, "run_times": {"this_property": ["r²SCAN single point with electric field gradients, 2 runs (16 atoms): 9 s (324 k-points) and 13 s (704 k-points) on 16 vCPUs (AMD EPYC).", "r²SCAN single point (16 atoms, 324 k-points): 11 s on 16 vCPUs (AMD EPYC).", "Together these used 8.8 vCPU-minutes."]}}